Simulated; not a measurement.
{"formula": "BaLa3Cr3TiO12", "space_group": "P2/c", "property": "magnetic ground state among collinear orders", "method": {"name": "r²SCAN+U (U = 1 eV on Cr and 1.4 eV on Ti)", "program": "dft", "known_error": "On oxides and halides with a U in our tests, it told rightly whether a magnet has a net moment or is an antiferromagnet in 158 of 184, missed measured ordered moments by 0.3 μB on average, and gave an order to 10 of 11 that really have none. Its competing phases and elements may have used any of our builds. Put on one zero, their energies agreed within 0.13 meV per atom in nine of ten, but about one magnetic run in fifty ended in another state."}, "notes": ["The moments are spins alone, and a site's is that within a sphere whose radius is about 0.4 of its atom's shortest bond.", "A label such as Cr1 counts that element's sites, in the structure's order.", "In our tests on oxides, the gap in r²SCAN with a U missed measured ones by 0.5 eV on average, and was about as often too wide as too narrow."], "caution": "Some of these results are doubtful; see the notes after them.", "values": {"magnetic_order": "antiferromagnetic", "kind_of_order_is_decided_in_this_method": true, "net_moment_μB_per_formula_unit": 0.0, "site_moments_μB": {"Cr1": [2.35, -2.35], "Cr2": [2.35, -2.35]}, "list_of_orders": [{"order": "the ground state's order (spins opposed in all of the Cr1–Cr2 pairs at 3.87 Å, all at 3.90 Å, all of the Cr1–Cr1 pairs at 3.94 Å, none of the Cr2–Cr2 pairs at 5.53 Å and all at 5.57 Å)", "energy_meV_per_magnetic_atom": -62}, {"order": "spins opposed in all of the Cr1–Cr2 pairs at 3.87 Å, all at 3.90 Å, all of the Cr1–Cr1 pairs at 3.94 Å, none of the Cr2–Cr2 pairs at 5.53 Å and none at 5.57 Å", "energy_meV_per_magnetic_atom": -61}, {"order": "spins opposed in half of the Cr1–Cr2 pairs at 3.87 Å, half at 3.90 Å, all of the Cr1–Cr1 pairs at 3.94 Å, none of the Cr2–Cr2 pairs at 5.53 Å and all at 5.57 Å", "energy_meV_per_magnetic_atom": -50}, {"order": "parallel spins", "energy_meV_per_magnetic_atom": 0}]}, "structure": {"cell": {"a": 5.531, "b": 11.028, "c": 7.863, "beta": 90.38}, "sites": [["Ba", "2e", 0, 0.0007, 0.25], ["La", "2e", 0, 0.4986, 0.25], ["La", "2f", 0.5, 0.2514, 0.25], ["La", "2f", 0.5, 0.7445, 0.25], ["Cr", "2b", 0.5, 0.5, 0], ["Cr", "4g", 0.0045, 0.253, 0.4996], ["Ti", "2d", 0.5, 0, 0], ["O", "2e", 0, 0.2492, 0.25], ["O", "2e", 0, 0.7285, 0.25], ["O", "2f", 0.5, 0.0136, 0.25], ["O", "2f", 0.5, 0.5167, 0.25], ["O", "4g", 0.208, 0.3968, 0.0128], ["O", "4g", 0.2397, 0.116, 0.5108], ["O", "4g", 0.2847, 0.1437, 0.9889], ["O", "4g", 0.2957, 0.3553, 0.4856]], "relaxed_in": "r²SCAN+U (U = 1 eV on Cr and 1.4 eV on Ti)", "starting_structure": "a calculated one from the Materials Project"}, "ground_state": {"method": "r²SCAN+U", "program": "dft", "energy_above_hull_meV_per_atom": 14}, "notes_on_the_results": {"notes": ["By their coarse meshes of k-points, the list's energies can be several meV off.", "Spins are opposed in all of the Cr1–Cr2 pairs at 3.86 Å and in all at 3.90 Å. The spins form alternating (012) layers, 0.9 to 1.9 Å apart. The pairs that O bridges at over 140° are Cr–O–Cr at 3.86 to 3.94 Å (159 to 178°), all opposed.", "This is the lowest state found from 28 collinear starts. The list's distances and energies, per Cr, are from rougher runs with fewer k-points, on the structure relaxed from parallel spins. With the two compared states relaxed and with the full k-points, this state lies 65 meV per Cr below parallel spins. The list leaves out further states, from −43 up."]}}